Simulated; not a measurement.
{"fragment": "CH3CHCHNCH3", "formula": "C4H8N", "face": "θ-CuAl₂(101)", "about": "Part of a network of reactions for the thermal atomic layer deposition of CuAl2 on itself. The slab was cut from the crystal at rev-vdW-DF2's lattice (a = 6.044, c = 4.870 Å), and is 6.3 Å thick, with its lowest 42% of atoms held and Al and Cu outermost. In rev-vdW-DF2 its surface energy is 20% above that of the lowest face that was tried, (001), at chemical potentials midway between those of the film's equilibria with its two neighbouring solids. In rev-vdW-DF2's tests of this slab with Cl, CO and an adatom, a finer k-mesh than the energies' moved an energy of adsorption by up to 0.03 eV (2.5%), a wider cell (where the site was the same) by 0.01 eV (1.1%), and more held layers by 0.11 eV (10.4%), where the percentages are of those energies' mean size. By rev-vdW-DF2's static energies this ending would take up more Al even at the film's Al-poor limit, so a lone fragment here binds to a face that would probably be partly covered. The film is taken to be this form of the crystal, though it may grow in another, or be amorphous.", "method": "Plane-wave PAW DFT. rev-vdW-DF2 made the structures and vibrations, from starts that learned potentials proposed, and r²SCAN+rVV10, optB88-vdW and RPBE are single points on those structures. optB88-vdW is close kin to rev-vdW-DF2, so their agreement shows little, and RPBE has no dispersion, so it binds large fragments too weakly. A star marks what is adsorbed. Each fragment is alone in its cell on a clean face, where a film that grows is crowded and rough. Energies are electronic, with no zero-point energy unless they say so. The slab is Al48Cu24, with its lowest 30 atoms held, in a cell of 1.41 nm² by 25 Å, with a dipole correction. Its k-mesh is 2×2 shifted for structures and 3×3 shifted for energies, which are extrapolated from a Gaussian smearing of 0.2 eV. Each energy had a search for lower electronic states. rev-vdW-DF2's also tested for a magnet, and the other methods have spin only where it found one. Free molecules and solids were relaxed in rev-vdW-DF2 too, in cells and meshes of their own, and each method has one cutoff for them and the slab. Atoms count as bonded within 1.22 times the sum of their covalent radii plus 0.1 Å, and hollows of different stacking aren't told apart. Wavenumbers are with the slab held still, so by the reduced mass the stretch of a bond to one of its atoms is too low, by up to about half where that atom is much the lighter.", "search": "The learned potential PET-MAD relaxed 112 starts, which were made by docking it at random sites. It then tried 96 changes to the lowest. Another learned potential relaxed 144 more starts. DFT relaxed 5 of the proposed structures.", "known_errors": ["Against 9 binding energies of H, O and small molecules on Ru, Rh and Ir, derived from measurements, the mean absolute error was 0.33 eV (29% of the mean size) in rev-vdW-DF2, 0.49 (43%) in r²SCAN+rVV10, 0.33 (29%) in optB88-vdW and 0.29 (25%) in RPBE. In rev-vdW-DF2, all of them were too strong. RPBE's error is mostly that of NH₃ and two alkanes, which it binds too weakly or not at all. In rev-vdW-DF2, 7 differences between them of over 0.2 eV (0.61 on average) were 25% off, and 100% had the right sign. So rev-vdW-DF2 missed our pass mark (0.2 eV and 25%, with differences under 50% off and 85% right in sign). Trends between faces are barely tested. No measured case had a halogen, a precursor or a large ligand, or was on Mo or a compound.", "A random 75 early fragments were searched again, about three times as hard and from another seed. In rev-vdW-DF2 that found a state over 0.1 eV lower (3% of a mean formation energy) in 6 of them, by at most 0.8 eV. The larger ones among them had had about 50 to 65 starts on PET-MAD, where later ones have 112."], "formation_energy_eV": {"reaction": "4 CH4(g) + NH3(g) → CH3CHCHNCH3* + 5.5 H2(g)", "rev-vdW-DF2": 3.13, "r²SCAN+rVV10": 3.49, "optB88-vdW": 3.0, "RPBE": 4.67, "range": "1.67 eV, 47% of their mean size (0.49 eV without RPBE)", "signs": "agree"}, "in_rev-vdW-DF2": {"bonded": "N to 1 Al and 1 Cu", "bonds_to_the_slab_Å": {"N9–Al(s)": [1.91], "N9–Cu(s)": [2.13]}, "own_bonds_Å": {"C1–C5": 1.49, "C5–C7": 1.34, "C7–N9": 1.42, "N9–C10": 1.48}, "bader_charge_e": -0.75, "bader_charges_e": {"C1": 0.03, "C5": -0.04, "C7": 0.28, "N9": -1.35, "C10": 0.3}, "work_function_eV": {"clean": 4.6, "with_it": 4.21}, "d_band_centre_of_the_bonded_atoms_when_clean_eV": -3.3, "largest_move_of_a_slab_atom_Å": 0.09, "wavenumbers_cm-1": "54 68 103 120 144 198 205 222 237 268 396 498 546 784 900 919 975 1017 1073 1095 1105 1193 1271 1304 1360 1391 1416 1420 1432 1440 1636 2897 2906 2959 2960 2982 2984 2990 3009", "poses_and_their_eV_above_it_on_the_structures_mesh": [["C to 1 Cu; N to 1 Al", 0.0], ["N to 1 Al and 1 Cu", 0.0], ["N to 1 Al and 1 Cu", 0.02], ["C to 1 Al; N to 1 Al", 0.06]], "structure_Å": "C1 0.00 0.00 3.13; H2 -0.30 0.74 3.89; H3 0.78 0.48 2.52; H4 0.45 -0.86 3.64; C5 -1.17 -0.40 2.30; H6 -1.71 0.39 1.77; C7 -1.61 -1.67 2.18; H8 -1.12 -2.47 2.75; N9 -2.70 -2.10 1.38; C10 -3.65 -2.91 2.17; H11 -4.13 -2.30 2.95; H12 -3.12 -3.75 2.65; H13 -4.42 -3.33 1.51; Cu(s) -1.90 -3.22 -0.25; Al(s) -3.37 -1.01 -0.04"}, "run_times": ["a search for a fragment's poses with the learned potential PET-MAD (85 atoms): 701 s on 16 vCPUs (AMD EPYC).", "relaxations with a learned potential, and not DFT (85 atoms): 14 s on one shared H100.", "rev-vdW-DF2 relaxation of a slab, 6 runs (72 to 85 atoms): 53 to 258 s each on 16 vCPUs (AMD EPYC, Intel Xeon).", "rev-vdW-DF2 single point on a slab, with a search for lower electronic states, 4 runs (72 to 85 atoms): 18 to 591 s each on 16 vCPUs (AMD EPYC, Intel Xeon).", "r²SCAN+rVV10 single point on a slab, with a search for lower electronic states, 2 runs (72 to 85 atoms): 199 to 322 s each on 16 vCPUs (Intel Xeon).", "optB88-vdW single point on a slab, with a search for lower electronic states, 2 runs (72 to 85 atoms): 32 to 69 s each on 16 vCPUs (AMD EPYC, Intel Xeon).", "RPBE single point on a slab, with a search for lower electronic states, 2 runs (72 to 85 atoms): 27 to 112 s each on 16 vCPUs (AMD EPYC, Intel Xeon).", "rev-vdW-DF2 force constants of an adsorbate by finite differences in the DFT code, 3 runs (85 atoms): 400 to 1,059 s each on 16 vCPUs (AMD EPYC, Intel Xeon)."]}